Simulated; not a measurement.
{"material": "amorphous Sc₀.₉Zn₀.₁O₁.₄₅ on GaN", "family": "amorphous insulators on GaN and silicon carbide", "design": {"channel": "GaN", "host": "Sc", "guest": "Zn", "share": 0.1, "nitrogen": 0}, "what": "one cell of amorphous Sc₀.₉Zn₀.₁O₁.₄₅", "formula": "Sc40Zn4O64", "method": "Quenched from the melt with the learned potential PET-MAD, which also gave the vibrations, and relaxed with its cell in r²SCAN (our DFT code). The gap with vibrations is from one snapshot, so its difference from the gap at rest is noisy. A gap is at Γ. It passes over one filled level for every 20 anions, and up to as many empty ones that are spread over fewer than ten atoms. Our DFT code is version 0.2.0, and VASP is version 6.6.1, in our patched build r10. PET-MAD gives forces in two ways, as the gradient of its energy and by a quicker direct prediction, which needn't agree with it. This cell was quenched with the gradient, and the glasses in the method's own check against measurements with the direct forces. The optical permittivity is from r²SCAN in VASP.", "check_against_measurements": {"summary": "Barriers for holes were compared with 18 photoemission values from three groups, mostly of simple oxides on GaN. A change of insulator within one group's values was 0.63 eV off, against 1.03 eV for predicting no change, but among the metal oxides alone it was hardly better than predicting no change. Barriers for electrons failed the same check (1.6 eV off, no better than no change), and oxynitrides, the interface's own dipole and the other properties are unchecked.", "properties": {"barrier for holes": {"bar": "missed, with an error in a change of 0.63 eV, where 0.5 was allowed and predicting no change gives 1.03", "least_change_taken_as_resolved": "0.65 eV"}}, "failed": {"barrier for electrons": "an error in a change of 1.63 eV, against a bar of 0.50 and 1.60 for predicting no change"}}, "known_limit": "Against 12 measured cases on GaN and SiC, ten of this method's conduction edges were within about 0.8 eV, as often high as low. MgO's was about 3 eV too low, and that of an oxide of Al and Ti 1.5 eV too high. So a change in the barrier for electrons between insulators was no better than predicting none.", "caveats": ["By our own rule, a cell is partly crystallised if its cations' strongest Bragg peak is over half a perfect crystal's. Glassy ones have 0.15 to 0.4 of it, and some lie between.", "The hybrid's gaps of these glasses can miss those of real films by about 2 eV either way. Silica's is 9.9 eV against a measured 8.9 (Afanas'ev and Stesmans, 2000), and MgO's barriers on GaN are 2.3 eV for holes and 0.1 for electrons, against a measured 1.2 and 2.8 (Supardan and colleagues, 2019)."], "quench_ps": 14.4, "partly_crystallised": false, "density_g_cm3": 3.876, "optical_permittivity_zz": 4.19, "gap_ev": {"r2scan": 3.968, "hse06": 5.217, "dielectric_dependent_pbe0": 5.867, "dielectric_dependent_pbe0_with_vibrations": 5.311}, "cations": {"Sc": {"anions_around": 5.8, "median_bond_angstrom": 2.108}, "Zn": {"anions_around": 4.0, "median_bond_angstrom": 2.006}}, "largest_force_left_ev_angstrom": 0.029, "structure_from_learned_potential": {"lattice_angstrom": [[10.982, 0.0, 0.0], [0.0, 10.982, 0.0], [0.0, 0.0, 10.982]], "sites_fractional": [["O", 0.6971, 0.4815, 0.7451], ["O", 0.2951, 0.5785, 0.9238], ["Sc", 0.7501, 0.0562, 0.2758], ["O", 0.2515, 0.0205, 0.5171], ["O", 0.3441, 0.2297, 0.9482], ["Zn", 0.743, 0.3366, 0.1779], ["O", 0.6417, 0.9182, 0.229], ["Zn", 0.7038, 0.1461, 0.9981], ["O", 0.5015, 0.7274, 0.7989], ["Sc", 0.9844, 0.3562, 0.9727], ["O", 0.7021, 0.873, 0.6861], ["Sc", 0.0087, 0.7872, 0.2109], ["O", 0.6298, 0.2592, 0.8715], ["Sc", 0.6607, 0.6841, 0.7106], ["O", 0.2668, 0.3369, 0.5259], ["Sc", 0.8736, 0.8286, 0.7191], ["O", 0.5119, 0.4705, 0.9887], ["Sc", 0.8789, 0.5056, 0.6648], ["Sc", 0.247, 0.4035, 0.3429], ["O", 0.8105, 0.4619, 0.4894], ["O", 0.4123, 0.8445, 0.2945], ["O", 0.6349, 0.6832, 0.3426], ["Sc", 0.4942, 0.9217, 0.1108], ["Sc", 0.1848, 0.851, 0.0002], ["Sc", 0.9753, 0.0516, 0.0182], ["Sc", 0.9059, 0.6321, 0.9739], ["O", 0.2053, 0.1543, 0.3074], ["O", 0.0661, 0.5748, 0.6503], ["Sc", 0.5612, 0.2422, 0.3503], ["O", 0.1041, 0.2093, 0.076], ["Sc", 0.4291, 0.0329, 0.5827], ["Sc", 0.0977, 0.6989, 0.4985], ["Sc", 0.1979, 0.5706, 0.0795], ["Sc", 0.4164, 0.4471, 0.5687], ["Sc", 0.3139, 0.6847, 0.3101], ["O", 0.3922, 0.62, 0.1505], ["O", 0.9884, 0.3403, 0.6171], ["O", 0.4875, 0.8667, 0.5547], ["O", 0.0826, 0.7037, 0.935], ["Sc", 0.5823, 0.8483, 0.3875], ["O", 0.6024, 0.7665, 0.0501], ["O", 0.7702, 0.9394, 0.44], ["Sc", 0.9804, 0.4919, 0.2824], ["Sc", 0.1584, 0.1829, 0.4914], ["O", 0.3918, 0.5175, 0.3763], ["O", 0.4774, 0.0782, 0.4078], ["O", 0.271, 0.7298, 0.4895], ["Sc", 0.3268, 0.0077, 0.3288], ["Sc", 0.4642, 0.6643, 0.9823], ["O", 0.0458, 0.8421, 0.6202], ["Sc", 0.2917, 0.2129, 0.1368], ["O", 0.1351, 0.1503, 0.6831], ["O", 0.8925, 0.6447, 0.2792], ["Sc", 0.1806, 0.6437, 0.7899], ["O", 0.8861, 0.3287, 0.2743], ["O", 0.9131, 0.4807, 0.8585], ["O", 0.1723, 0.3684, 0.8373], ["O", 0.3033, 0.5424, 0.6815], ["Sc", 0.646, 0.5237, 0.4338], ["Sc", 0.4831, 0.1476, 0.8445], ["O", 0.8651, 0.7812, 0.0905], ["O", 0.5424, 0.0118, 0.9485], ["O", 0.8113, 0.0129, 0.9509], ["O", 0.0435, 0.8345, 0.3801], ["Zn", 0.4401, 0.8906, 0.844], ["O", 0.894, 0.0106, 0.6553], ["Sc", 0.6997, 0.432, 0.9283], ["Sc", 0.9473, 0.1784, 0.7065], ["O", 0.5652, 0.1217, 0.6682], ["O", 0.367, 0.8307, 0.9991], ["O", 0.6476, 0.1779, 0.1771], ["O", 0.7549, 0.5548, 0.0581], ["O", 0.8131, 0.3094, 0.0187], ["Sc", 0.8655, 0.2896, 0.464], ["O", 0.1274, 0.99, 0.88], ["Sc", 0.0274, 0.1987, 0.2534], ["Sc", 0.6289, 0.3082, 0.6828], ["O", 0.6215, 0.4239, 0.2731], ["Sc", 0.3958, 0.7204, 0.6266], ["O", 0.0226, 0.5006, 0.0938], ["Sc", 0.4602, 0.4555, 0.1841], ["O", 0.3535, 0.0304, 0.7593], ["O", 0.5391, 0.6039, 0.5778], ["O", 0.264, 0.7958, 0.746], ["O", 0.5657, 0.358, 0.5077], ["Sc", 0.1782, 0.1758, 0.8664], ["O", 0.8302, 0.6758, 0.6247], ["O", 0.9882, 0.1953, 0.8783], ["Sc", 0.362, 0.4092, 0.8744], ["O", 0.1432, 0.57, 0.3504], ["O", 0.0776, 0.3402, 0.3749], ["O", 0.7848, 0.2243, 0.6374], ["O", 0.4441, 0.3403, 0.7296], ["Sc", 0.1798, 0.9547, 0.6964], ["O", 0.3639, 0.0471, 0.1544], ["O", 0.9051, 0.08, 0.1907], ["Sc", 0.9517, 0.9497, 0.4812], ["O", 0.1801, 0.7288, 0.1671], ["O", 0.7242, 0.176, 0.4148], ["Sc", 0.7186, 0.0384, 0.597], ["O", 0.9869, 0.1269, 0.4444], ["O", 0.2626, 0.4123, 0.1483], ["O", 0.7989, 0.7289, 0.8562], ["Sc", 0.7314, 0.6906, 0.1812], ["O", 0.0751, 0.9316, 0.1121], ["Zn", 0.7362, 0.8577, 0.9711], ["Sc", 0.1523, 0.4085, 0.6586], ["O", 0.4071, 0.2921, 0.2635]]}, "structure_after_r2scan": {"lattice_angstrom": [[11.072, -0.09, 0.062], [-0.09, 10.931, 0.119], [0.062, 0.119, 10.919]], "sites_fractional": [["O", 0.699, 0.4813, 0.7429], ["O", 0.2944, 0.5788, 0.9237], ["Sc", 0.7492, 0.0614, 0.2758], ["O", 0.2525, 0.0205, 0.5188], ["O", 0.3417, 0.2321, 0.9456], ["Zn", 0.7472, 0.3489, 0.1748], ["O", 0.6384, 0.9267, 0.2267], ["Zn", 0.7026, 0.1475, 0.9987], ["O", 0.5015, 0.7284, 0.7973], ["Sc", 0.9856, 0.3562, 0.9704], ["O", 0.7023, 0.8701, 0.6871], ["Sc", 0.008, 0.7849, 0.2118], ["O", 0.6287, 0.2609, 0.8712], ["Sc", 0.6604, 0.6838, 0.7093], ["O", 0.2658, 0.3356, 0.5265], ["Sc", 0.8731, 0.8269, 0.7198], ["O", 0.511, 0.4731, 0.9858], ["Sc", 0.88, 0.5058, 0.6643], ["Sc", 0.2466, 0.4025, 0.3433], ["O", 0.8115, 0.4592, 0.4906], ["O", 0.4134, 0.8459, 0.2948], ["O", 0.6383, 0.6862, 0.3436], ["Sc", 0.4915, 0.921, 0.1127], ["Sc", 0.1856, 0.8519, 0.002], ["Sc", 0.9724, 0.0488, 0.0199], ["Sc", 0.9082, 0.6304, 0.9747], ["O", 0.2065, 0.157, 0.3076], ["O", 0.0677, 0.5751, 0.6493], ["Sc", 0.5635, 0.2445, 0.3488], ["O", 0.1053, 0.2072, 0.0741], ["Sc", 0.4293, 0.0352, 0.5828], ["Sc", 0.0995, 0.701, 0.4998], ["Sc", 0.1996, 0.5706, 0.0814], ["Sc", 0.4165, 0.446, 0.5672], ["Sc", 0.3137, 0.6843, 0.3096], ["O", 0.3876, 0.6198, 0.1493], ["O", 0.9874, 0.3394, 0.6183], ["O", 0.489, 0.8699, 0.5543], ["O", 0.0837, 0.7047, 0.9349], ["Sc", 0.5848, 0.8498, 0.387], ["O", 0.602, 0.7625, 0.0538], ["O", 0.7657, 0.9401, 0.4388], ["Sc", 0.9833, 0.4893, 0.2824], ["Sc", 0.1581, 0.1809, 0.4928], ["O", 0.3905, 0.517, 0.3757], ["O", 0.4751, 0.0826, 0.4066], ["O", 0.2723, 0.7293, 0.4898], ["Sc", 0.327, 0.0084, 0.3304], ["Sc", 0.4632, 0.6659, 0.9805], ["O", 0.0455, 0.8427, 0.6218], ["Sc", 0.2918, 0.214, 0.1356], ["O", 0.1331, 0.1501, 0.6836], ["O", 0.892, 0.6387, 0.2797], ["Sc", 0.1797, 0.6419, 0.7908], ["O", 0.8866, 0.3261, 0.2735], ["O", 0.9143, 0.4836, 0.8571], ["O", 0.1693, 0.3694, 0.8375], ["O", 0.3045, 0.5378, 0.6848], ["Sc", 0.6502, 0.525, 0.4351], ["Sc", 0.4805, 0.1502, 0.8446], ["O", 0.8649, 0.7791, 0.0904], ["O", 0.5423, 0.0142, 0.9494], ["O", 0.8085, 0.0136, 0.9532], ["O", 0.0399, 0.8339, 0.3807], ["Zn", 0.4417, 0.8924, 0.8425], ["O", 0.8918, 0.0084, 0.6533], ["Sc", 0.6988, 0.4307, 0.926], ["Sc", 0.9456, 0.1747, 0.7087], ["O", 0.5651, 0.1222, 0.6685], ["O", 0.367, 0.8301, 0.9981], ["O", 0.6505, 0.1864, 0.1791], ["O", 0.7579, 0.5468, 0.061], ["O", 0.8142, 0.3083, 0.0155], ["Sc", 0.8677, 0.2882, 0.4651], ["O", 0.1263, 0.9888, 0.88], ["Sc", 0.0289, 0.1972, 0.2533], ["Sc", 0.6304, 0.3084, 0.6798], ["O", 0.6238, 0.4327, 0.2715], ["Sc", 0.3973, 0.7206, 0.6258], ["O", 0.0237, 0.4986, 0.0931], ["Sc", 0.4615, 0.4573, 0.1836], ["O", 0.353, 0.0312, 0.7603], ["O", 0.5392, 0.6042, 0.5775], ["O", 0.2652, 0.7944, 0.7428], ["O", 0.5654, 0.36, 0.5059], ["Sc", 0.1762, 0.1757, 0.8683], ["O", 0.8314, 0.677, 0.6231], ["O", 0.9876, 0.1932, 0.8801], ["Sc", 0.3607, 0.4125, 0.8695], ["O", 0.1443, 0.5692, 0.351], ["O", 0.0763, 0.3381, 0.3767], ["O", 0.7849, 0.2221, 0.6407], ["O", 0.4464, 0.3387, 0.7286], ["Sc", 0.1797, 0.9541, 0.6973], ["O", 0.3619, 0.0468, 0.1535], ["O", 0.9072, 0.0773, 0.1936], ["Sc", 0.9467, 0.9473, 0.4799], ["O", 0.1791, 0.7295, 0.1676], ["O", 0.7228, 0.1759, 0.4198], ["Sc", 0.7171, 0.039, 0.5973], ["O", 0.9872, 0.1244, 0.4442], ["O", 0.2611, 0.4107, 0.1507], ["O", 0.7978, 0.726, 0.8582], ["Sc", 0.7325, 0.6824, 0.1811], ["O", 0.0743, 0.9308, 0.1128], ["Zn", 0.7357, 0.8556, 0.9728], ["Sc", 0.1509, 0.4082, 0.6572], ["O", 0.4112, 0.2924, 0.2596]]}, "run_times": ["r²SCAN and HSE06 on the channel's crystal in our DFT code (4 atoms): 11 s on 16 vCPUs (Intel Xeon).", "melt and quench of the insulator on the channel with PET-MAD, 10 runs (292 atoms): 630 to 2,681 s each on 16 vCPUs (AMD EPYC, Intel Xeon).", "r²SCAN relaxation of the stack in our DFT code, 10 runs (382 atoms): 422 to 757 s each on 16 vCPUs (AMD EPYC, Intel Xeon).", "melt, quench and vibrations of the glass with PET-MAD, on its energy's gradient, 6 runs (108 atoms): 2,782 to 4,669 s each on 4 vCPUs (AMD EPYC).", "r²SCAN relaxation of the glass in our DFT code, 6 runs (108 atoms): 130 to 294 s each on 16 vCPUs (AMD EPYC, Intel Xeon).", "levels of the glass in our DFT code, once with HSE06 and twice with dielectric-dependent PBE0, 6 runs (108 atoms): 276 to 999 s each on 16 vCPUs (AMD EPYC, Intel Xeon)."]}